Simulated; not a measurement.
{"formula": "Tl2Pb(TeO3)2", "space_group": "R-3m", "property": "band gap", "method": {"name": "HSE06, without phonons or spin–orbit coupling, but for the values that name the coupling", "program": "dft", "known_error": "In our tests on 150 semiconductors to which it gave 1 to 4 eV, HSE06 missed the measured gap by 0.3 eV on average, and was up to about 1 eV too narrow in ionic ones."}, "notes": ["The change that spin–orbit coupling makes to the gap is from HSE06 made self-consistent with it.", "In our tests on 16 gaps under 4 eV, HSE06 with the coupling was 0.2 eV narrower than measured on average, and it can be 1 eV narrower in an ionic crystal."], "values": {"band_gap_eV": 3.03, "gap_type": "direct", "valence_top_at": "Γ", "conduction_bottom_at": "Γ", "least_direct_gap_eV": 3.03, "band_gap_with_spin_orbit_eV": 2.9, "least_direct_gap_with_spin_orbit_eV": 2.9}, "structure": {"cell": {"a": 6.166, "c": 19.761}, "sites": [["Tl", "6c", 0, 0, 0.1875], ["Pb", "3a", 0, 0, 0], ["Te", "6c", 0, 0, 0.3795], ["O", "18h", 0.1577, 0.8423, 0.58]], "relaxed_in": "r²SCAN+rVV10", "starting_structure": "a calculated one from the Alexandria database"}, "ground_state": {"method": "r²SCAN+rVV10", "program": "dft", "energy_above_hull_meV_per_atom": 84, "band_gap_eV": 2.46, "band_gap_with_spin_orbit_eV": 2.32, "magnetic_order": "none"}, "run_times": {"this_property": ["HSE06 single point with band energies, 2 runs (11 atoms): 6 s (25 k-points, bands at 1 k-point) and 13 s (50 k-points, bands at 4 k-points) on 16 vCPUs (AMD EPYC).", "HSE06+SOC single point with band energies (11 atoms, 25 k-points, bands at 1 k-point): 52 s on 16 vCPUs (Intel Xeon).", "Together these used 19 vCPU-minutes."]}}